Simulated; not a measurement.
{"formula": "Ra2NiPoO6", "space_group": "R-3m", "property": "magnetic ground state among collinear orders", "method": {"name": "r²SCAN+U (U = 2.4 eV on Ni)", "program": "dft", "known_error": "On oxides and halides with a U in our tests, it told rightly whether a magnet has a net moment or is an antiferromagnet in 158 of 184, missed measured ordered moments by 0.3 μB on average, and gave an order to 10 of 11 that really have none."}, "notes": ["The moments are spins alone, and a site's is that within a sphere whose radius is about 0.4 of its atom's shortest bond.", "A label such as O1 counts that element's sites, in the structure's order.", "The values with spin–orbit coupling rest on a further run, with no atom moved and the spins started along c. All the others leave it out.", "Rough estimates, from structures that learned potentials relaxed, put some other structures of this formula higher, and DFT didn't calculate them.", "Nearly all the compounds of Po and Ra from which the hull is built are copies of like elements' compounds, so a missing competing phase is likelier than usual.", "In our tests on oxides of divalent Mn or Ni, the gap in r²SCAN with a U was mostly too narrow, by up to 1.8 eV."], "caution": "Some of these results are doubtful; see the notes after them.", "values": {"magnetic_order": "antiferromagnetic", "kind_of_order_is_decided_in_this_method": true, "net_moment_μB_per_formula_unit": 0.0, "site_moments_μB": {"Ni": [1.64, -1.64], "O1": [0.04, -0.04], "O2": [0.05, -0.05, 0.0]}, "with_spin_orbit": {"sizes_of_spin_moments_μB": {"Ni": 1.64}}, "without_it_on_the_same_k_points": {"sizes_of_spin_moments_μB": {"Ni": 1.64}}, "list_of_orders": [{"order": "the ground state's order (spins opposed in all of the Ni–Ni pairs at 5.53 Å and 2/3 at 5.56 Å)", "energy_meV_per_magnetic_atom": -40}, {"order": "spins opposed in none of the Ni–Ni pairs at 5.53 Å and 2/3 at 5.56 Å", "energy_meV_per_magnetic_atom": -39}, {"order": "spins opposed in all of the Ni–Ni pairs at 5.53 Å and 1/3 at 5.56 Å", "energy_meV_per_magnetic_atom": -26}, {"order": "spins opposed in none of the Ni–Ni pairs at 5.53 Å and 1/3 at 5.56 Å", "energy_meV_per_magnetic_atom": -26}, {"order": "parallel spins", "energy_meV_per_magnetic_atom": 0}]}, "structure": {"cell": {"a": 6.004, "c": 29.628}, "sites": [["Ra", "6c", 0, 0, 0.125], ["Ra", "6c", 0, 0, 0.2847], ["Ni", "6c", 0, 0, 0.4067], ["Po", "3a", 0, 0, 0], ["Po", "3b", 0, 0, 0.5], ["O", "18h", 0.1534, 0.8466, 0.457], ["O", "18h", 0.1609, 0.8391, 0.0405]], "relaxed_in": "r²SCAN+U (U = 2.4 eV on Ni)", "starting_structure": "a guess, made by putting other elements into another crystal's structure, with its cell estimated from like compounds, by learned potentials and a fit to DFT's volumes"}, "ground_state": {"method": "r²SCAN+U", "program": "dft", "energy_above_hull_meV_per_atom": 0}, "notes_on_the_results": {"notes": ["By their coarse meshes of k-points, the list's energies can be several meV off.", "Spins are opposed in all of the Ni–Ni pairs at 5.53 Å and in 2/3 at 5.56 Å. The spins form (101) layers 1.0 to 4.2 Å apart, two up and two down.", "This is the lowest state found from nine collinear starts. The list's distances and energies, per Ni, are from rougher runs with fewer k-points, on the structure relaxed from parallel spins. With the two compared states relaxed and with the full k-points, this state lies 42 meV per Ni below parallel spins. The list leaves out further states, from −20 up."]}}